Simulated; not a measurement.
{"fragment": "AlO", "formula": "AlO", "face": "Mo(321)", "about": "Part of a network of reactions for the thermal atomic layer deposition of Mo on itself. The slab was cut from the crystal at rev-vdW-DF2's lattice (a = 3.149 Å), and is 8.2 Å thick, with its lowest 45% of atoms held. It has narrow (110) terraces, between close-packed steps. In rev-vdW-DF2's tests of this slab with Cl, CO and an adatom, a finer k-mesh than the energies' moved an energy of adsorption by up to 0.02 eV (0.9%), a wider cell (where the site was the same) by 0.010 eV (0.5%), and more held layers by 0.007 eV (0.4%), where the percentages are of those energies' mean size.", "method": "Plane-wave PAW DFT. rev-vdW-DF2 made the structures and vibrations, from starts that learned potentials proposed, and r²SCAN+rVV10, optB88-vdW and RPBE are single points on those structures. optB88-vdW is close kin to rev-vdW-DF2, so their agreement shows little, and RPBE has no dispersion, so it binds large fragments too weakly. A star marks what is adsorbed. Each fragment is alone in its cell on a clean face, where a film that grows is crowded and rough. Energies are electronic, with no zero-point energy unless they say so. The slab is Mo66, with its lowest 30 atoms held, in a cell of 1.11 nm² by 22.5 Å, with a dipole correction. Its k-mesh is 2×2 shifted for structures and 3×3 for energies, which are extrapolated from a Gaussian smearing of 0.2 eV. Each energy had a search for lower electronic states. rev-vdW-DF2's also tested for a magnet, and the other methods have spin only where it found one. Free molecules and solids were relaxed in rev-vdW-DF2 too, in cells and meshes of their own, and each method has one cutoff for them and the slab. Atoms count as bonded within 1.22 times the sum of their covalent radii plus 0.1 Å, and hollows of different stacking aren't told apart. Wavenumbers are with the slab held still, so by the reduced mass the stretch of a bond to one of its atoms is too low, by up to about half where that atom is much the lighter.", "search": "The learned potential PET-MAD relaxed 40 starts, which were made by docking it at random sites. It then tried 16 changes to the lowest. Another learned potential relaxed 48 more starts. DFT relaxed 2 of the proposed structures.", "known_errors": ["Against 9 binding energies of H, O and small molecules on Ru, Rh and Ir, derived from measurements, the mean absolute error was 0.33 eV (29% of the mean size) in rev-vdW-DF2, 0.49 (43%) in r²SCAN+rVV10, 0.33 (29%) in optB88-vdW and 0.29 (25%) in RPBE. In rev-vdW-DF2, all of them were too strong. RPBE's error is mostly that of NH₃ and two alkanes, which it binds too weakly or not at all. In rev-vdW-DF2, 7 differences between them of over 0.2 eV (0.61 on average) were 25% off, and 100% had the right sign. So rev-vdW-DF2 missed our pass mark (0.2 eV and 25%, with differences under 50% off and 85% right in sign). Trends between faces are barely tested. No measured case had a halogen, a precursor or a large ligand, or was on Mo or a compound.", "In all 26 whole reactions that were checked against tabulated enthalpies (of metal halides, carbonyls and RuO₄), all four methods put the way from the gaseous precursor to the film too far uphill, by a mean 1.6 to 1.9 eV a molecule (47% to 57% of the mean size). Their spread doesn't show this error, and how it's shared among the steps is unknown.", "A random 75 early fragments were searched again, about three times as hard and from another seed. In rev-vdW-DF2 that found a state over 0.1 eV lower (3% of a mean formation energy) in 6 of them, by at most 0.8 eV. The larger ones among them had had about 50 to 65 starts on PET-MAD, where later ones have 112."], "formation_energy_eV": {"reaction": "Al(solid) + H2O(g) → AlO* + H2(g)", "rev-vdW-DF2": -3.24, "r²SCAN+rVV10": -3.39, "optB88-vdW": -3.37, "RPBE": -2.71, "range": "0.68 eV, 21% of their mean size (0.15 eV without RPBE)", "signs": "agree"}, "in_rev-vdW-DF2": {"bonded": "Al to 6 Mo; O to 2 Mo", "bonds_to_the_slab_Å": {"Al1–Mo(s)": [2.64, 2.65, 2.82, 2.99, 3.0, 3.04], "O2–Mo(s)": [2.08, 2.11]}, "own_bonds_Å": {"Al1–O2": 1.83}, "bader_charge_e": -0.36, "bader_charges_e": {"Al1": 1.0, "O2": -1.36}, "work_function_eV": {"clean": 4.45, "with_it": 4.5}, "d_band_centre_of_the_bonded_atoms_when_clean_eV": -0.2, "largest_move_of_a_slab_atom_Å": 0.16, "wavenumbers_cm-1": "145 207 249 270 424 564", "poses_and_their_eV_above_it_on_the_structures_mesh": [["Al to 6 Mo; O to 2 Mo", 0.0], ["Al to 6 Mo; O to 2 Mo", 0.6]], "structure_Å": "Al1 0.00 0.00 0.86; O2 -1.39 -1.03 1.48; Mo(s) -1.02 0.18 -1.59; Mo(s) 1.04 -1.71 -1.38; Mo(s) -0.02 2.55 -0.70; Mo(s) 2.00 0.72 -0.70; Mo(s) -2.89 -0.59 0.11; Mo(s) -0.95 -2.53 0.06"}, "run_times": ["a search for a fragment's poses with the learned potential PET-MAD (68 atoms): 130 s on 16 vCPUs (AMD EPYC).", "relaxations with a learned potential, and not DFT (68 atoms): 6 s on one shared H100.", "rev-vdW-DF2 relaxation of a slab, 3 runs (66 to 68 atoms): 29 to 68 s each on 16 vCPUs (AMD EPYC).", "rev-vdW-DF2 single point on a slab, with a search for lower electronic states, 3 runs (66 to 68 atoms): 15 to 600 s each on 16 vCPUs (AMD EPYC, Intel Xeon).", "r²SCAN+rVV10 single point on a slab, with a search for lower electronic states, 2 runs (66 to 68 atoms): 109 to 132 s each on 16 vCPUs (AMD EPYC).", "optB88-vdW single point on a slab, with a search for lower electronic states, 2 runs (66 to 68 atoms): 31 to 49 s each on 16 vCPUs (AMD EPYC).", "RPBE single point on a slab, with a search for lower electronic states, 2 runs (66 to 68 atoms): 29 to 127 s each on 16 vCPUs (AMD EPYC, Intel Xeon).", "rev-vdW-DF2 force constants of an adsorbate by finite differences in the DFT code (68 atoms): 164 s on 16 vCPUs (AMD EPYC)."]}